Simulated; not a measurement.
{"formula": "Ba3LaFe2O9", "space_group": "P-3m1", "property": "Bader charges", "method": {"name": "r²SCAN+U (U = 2.5 eV on Fe), with Bader's analysis of the density", "program": "our DFT code", "known_error": "In our tests on over 100 crystals, our DFT code's and VASP's mean charges of an element differed by 0.01 e in the median, and by about 0.3 e at most, in perchlorates, where our DFT code's match a calculation with all the electrons."}, "notes": ["A Bader charge is not an oxidation state: in a salt it's usually smaller, and in an alloy it also counts how the atoms share the space.", "Our own script averages the atoms' charges, and gives any maximum of the density on a bond between two like atoms of a non-metal or metalloid to those atoms.", "Electrons between the atoms, as in an electride, count as an atom's unless the density has a maximum there.", "The remaining notes are on the crystal's structure and ground state.", "r²SCAN+U can choose the wrong magnetic order, or give one to a crystal that really has none."], "caution": "The crystal's structure or ground state is in some doubt; see the notes after the results.", "structure": {"cell": {"a": 5.804, "c": 7.287}, "sites": [["Ba", "1a", 0, 0, 0], ["Ba", "2d", "1/3", "2/3", 0.3051], ["La", "1b", 0, 0, 0.5], ["Fe", "2d", "1/3", "2/3", 0.8418], ["O", "3e", 0.5, 0, 0], ["O", "6i", 0.181, 0.819, 0.6952]], "relaxed_in": "r²SCAN+U (U = 2.5 eV on Fe)", "starting_structure": "a calculated one from the Alexandria database"}, "values": {"mean_charges_e": {"Ba": 1.58, "La": 2.06, "Fe": 1.95, "O": -1.19}, "mean_basin_volumes_Å3": {"Ba": 22.0, "La": 16.7, "Fe": 6.9, "O": 12.9}}, "ground_state": {"method": "r²SCAN+U", "program": "our DFT code", "energy_above_hull_meV_per_atom": 76, "magnetic_order": "ferromagnetic"}, "notes_on_the_results": {"notes": ["The remaining notes are on the crystal's structure and ground state.", "The Fe ions lie on a symmetry axis and, by a rough count from the net moment, may have their d level partly filled, and no run started from a Jahn–Teller distortion that alternates from ion to ion. So r²SCAN+U could have missed a gap that needs such a distortion, or an order of the orbitals or charges.", "The crystal comes out as a metal with its U, which suits insulators: a U favours moments, and an order of charges or orbitals that would open a gap can be missed."]}, "run_times": {"this_property": ["Our DFT code, r²SCAN+U single point with Bader charges (15 atoms, 576 k-points, spin-polarised): 18 s on 16 vCPUs (AMD EPYC)."]}}